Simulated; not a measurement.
{"formula": "SrPtIn2", "space_group": "Cmcm", "property": "pair of antisites", "of": {"defect": "In and Pt on each other's sites", "charge": 0}, "method": {"name": "r²SCAN supercell, relaxed in a fixed cell", "program": "dft", "known_error": "It wasn't checked against measurement; in our tests larger cells changed it by up to 0.52 eV, and may change it by more where the two atoms aren't neighbours or leave their sites."}, "notes": ["Two nearby atoms of unlike elements, from among In, Pt and Sr, were exchanged in a supercell of 48 atoms that repeats every 11.0 Å, and all atoms were relaxed in the fixed cell.", "The values leave out spin–orbit coupling."], "values": {"energy_to_exchange_two_nearby_atoms_eV": 1.54}, "structure": {"cell": {"a": 4.492, "b": 11.007, "c": 7.953}, "sites": [["Sr", "4c", 0, 0.0606, 0.25], ["Pt", "4c", 0, 0.7796, 0.25], ["In", "8f", 0, 0.3469, 0.0542]], "relaxed_in": "r²SCAN", "starting_structure": "a calculated one from the Materials Project"}, "ground_state": {"method": "r²SCAN", "program": "dft", "energy_above_hull_meV_per_atom": 0, "magnetic_order": "none"}, "notes_on_the_results": {"notes": ["The cheapest pair that stays exchanged is In–Pt (2.79 Å), whose exchange takes 1.54 eV.", "The mean distance to the atoms that were nearest to each site goes from 2.89 to 2.95 Å with Pt on In's site (2 Pt and 2 In, which end at 2.75 to 3.07 Å) and from 2.86 to 3.06 Å with In on Pt's site (1 Sr, 1 Pt and 5 In, which end at 2.75 to 3.37 Å). Those atoms are each site's nearest before the swap, and needn't be so afterwards. The distances that shorten by 0.4 Å or more, to under 3.6 Å, are 2 Pt–Sr from 3.61 to 3.15 Å and 1 In–Pt from 3.48 to 2.81 Å.", "A learned potential (PET-OMat) gave DFT its first guesses, and found no other low minimum by pushing the atoms around this pair, leaving aside any in which it goes back. Also relaxed: In–Pt (2.83 Å), 0.15 eV higher; In–Sr (3.45 Å), 0.36 eV higher; In–Sr (3.61 Å), 0.51 eV higher; In–Sr (3.52 Å), 0.62 eV higher; Pt–Sr (4.35 Å) from a pushed guess, 4.42 eV higher; Pt–Sr (4.35 Å) from its first guess, 4.55 eV higher. Part of that comparison is only on the relaxation's coarser k-points. Pt–Sr (3.29 Å) and Pt–Sr (3.09 Å) don't count, since on relaxing one of the two atoms goes back to its own site."]}, "run_times": {"this_property": ["The learned potential PET-OMat, relaxations of a supercell with an antisite pair, 2 runs (48 atoms): 29 s (7 defect positions) and 52 s (1 defect position) on 16 vCPUs (AMD EPYC).", "r²SCAN relaxation in a fixed cell, 11 runs (48 atoms, 16 k-points): from 38 s (4 steps) to 2.2 min (17 steps) on 16 vCPUs (AMD EPYC), summing to 12 min.", "r²SCAN single point, 22 runs: from 35 s (8 atoms, 864 k-points) to 3.2 min (48 atoms, 144 k-points) on 16 vCPUs (AMD EPYC), summing to 31 min.", "r²SCAN single point (8 atoms, 96 k-points): 10 s on 4 vCPUs (AMD EPYC).", "Together these used 12 vCPU-hours.", "Its runs, timed or not, include those on the perfect crystal."]}}